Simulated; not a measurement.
{"formula": "Y2ZnGa2", "space_group": "C2/m", "property": "electric field gradients and quadrupole couplings", "method": {"name": "r²SCAN", "program": "dft", "known_error": "In our tests on 74 crystals, none a known magnet or with a U, 83 quadrupole couplings lay typically 10% from the measured ones, but small ones can be far off, and in four salts with nearly degenerate d orbitals Fe's Mössbauer splittings were mostly 1.6 to 3 times too large."}, "notes": ["The gradients are for atoms at rest. Vzz is the tensor's principal value of largest size. A coupling is the size of eQVzz/h, for the isotope's tabulated quadrupole moment Q (Stone, IAEA, INDC(NDS)-0833, 2021). A site's number counts its element's sites in the structure's order.", "The gradients are those of the magnetic state, whose order, uneven filling of the orbitals or slight distortion can give a site a gradient or an asymmetry that the structure's symmetry forbids. Where it makes a site's atoms differ, the largest is given. An NQR line leaves out the hyperfine field of that order, which would split it."], "caution": "Some of these results are doubtful; see the notes after them.", "values": {"sites": {"Y1": {"Vzz_1e21_V_per_m2": 4.49, "asymmetry": 0.49}, "Y2": {"Vzz_1e21_V_per_m2": 2.95, "asymmetry": 0.55}, "Zn": {"Vzz_1e21_V_per_m2": 3.63, "asymmetry": 0.46, "isotope": "67Zn", "quadrupole_coupling_size_MHz": 10.7, "highest_NQR_line_MHz": 3.1}, "Ga1": {"Vzz_1e21_V_per_m2": 5.05, "asymmetry": 0.23, "Vzz_axis": "at 72° to its shortest bond (to Zn)", "isotope": "69Ga", "quadrupole_coupling_size_MHz": 20.9, "highest_NQR_line_MHz": 10.5}, "Ga2": {"Vzz_1e21_V_per_m2": -4.21, "asymmetry": 0.99, "isotope": "69Ga", "quadrupole_coupling_size_MHz": 17.4, "highest_NQR_line_MHz": 10.0}}}, "structure": {"cell": {"a": 10.671, "b": 4.348, "c": 10.444, "beta": 118.25}, "sites": [["Y", "4i", 0.0135, 0, 0.329], ["Y", "4i", 0.1845, 0, 0.0972], ["Zn", "4i", 0.2742, 0, 0.6526], ["Ga", "4i", 0.3611, 0, 0.4356], ["Ga", "4i", 0.4829, 0, 0.1165]], "relaxed_in": "r²SCAN", "starting_structure": "a calculated one from the Alexandria database"}, "ground_state": {"method": "r²SCAN", "program": "dft", "energy_above_hull_meV_per_atom": 23, "magnetic_order": "ferromagnetic", "kind_of_order_is_decided_in_this_method": false}, "notes_on_the_results": {"notes": ["By Löwdin's projections, Ga1's p orbital along the axis of Vzz holds 0.86 electrons, and the two across it 1.00 each on average; Ga2's p orbital along the axis of Vzz holds 0.98 electrons, and the two across it 0.90 each on average. These counts move charge from anions to cations, so they compare only between sites with like neighbours, and to about 0.03 electron. In our tests an imbalance of under 0.2 electron followed the gradient poorly.", "At Y1, Y2 and Zn, a coarser mesh of k-points may change the gradient by up to a quarter, or by 0.04 × 10²¹ V/m² where it is small.", "Where the asymmetry is near 1, Vzz's sign and axis say little.", "The remaining notes are on the crystal's structure and ground state.", "The magnetic order is undecided, since a rougher run with opposed spins, which are slight within the atomic spheres, ended near or below parallel spins and wasn't followed up. DFT often gives a metal weak moments that the real one lacks, so this one's may not be real."]}, "run_times": {"this_property": ["r²SCAN single point with electric field gradients, 2 runs (10 atoms, spin-polarised): 90 s (960 k-points) and 2.5 min (2,304 k-points) on 16 vCPUs (AMD EPYC).", "r²SCAN single point (10 atoms, 480 k-points, spin-polarised): 62 s on 16 vCPUs (AMD EPYC).", "Together these used 81 vCPU-minutes."]}}